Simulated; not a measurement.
{"formula": "FrBi2F7", "space_group": "Cmmm", "property": "refractive index and optical absorption", "method": {"name": "r²SCAN by independent particles, moved to HSE06's gap, without excitons, local fields, phonons or spin–orbit coupling", "program": "dft", "known_error": "In our tests on 54 crystals with direct gaps over 1.2 eV, it missed the refractive index measured below the gap by 3% on average, while Abbe numbers were about a quarter too high, and absorption near the edge was often only half the measured."}, "notes": ["If p, d or f levels of Bi form a band edge, spin–orbit coupling mixes them, which can shrink the spread between polarisations.", "The onsets share the error of HSE06's gap. In our tests on 56 compounds of Tl, Pb or Bi, HSE06 without spin–orbit coupling missed the measured gap by 0.5 eV on average, and was usually too wide.", "Coordinates of k are in the reciprocal axes of the conventional cell.", "The remaining notes are on the crystal's structure and ground state.", "Nearly all the compounds of Fr from which the hull is built are copies of like elements' compounds, so a missing competing phase is likelier than usual.", "Without spin–orbit coupling, the gap in r²SCAN of a compound of Pb, Bi or Po can be far wider than the real one, as it is in PbTe and Bi₂Te₃.", "With spin–orbit coupling a gap in r²SCAN is usually too narrow, so it needn't be nearer the real one than the gap without."], "caution": "Some of these results are doubtful; see the notes after them.", "structure": {"cell": {"a": 7.283, "b": 11.992, "c": 4.559}, "sites": [["Fr", "2a", 0, 0, 0], ["Bi", "4j", 0, 0.3075, 0.5], ["F", "2c", 0.5, 0, 0.5], ["F", "4i", 0, 0.292, 0], ["F", "8q", 0.1868, 0.1487, 0.5]], "relaxed_in": "r²SCAN", "starting_structure": "a guess, made by putting other elements into another crystal's structure, with its cell estimated from like compounds, by learned potentials and a fit to DFT's volumes"}, "values": {"refractive_index_at_long_wavelengths": 1.68, "electronic_permittivity": 2.84, "refractive_index_at_589_nm": 1.71, "refractive_index_at_589_nm_by_polarisation": {"along a": 1.69, "along b": 1.71, "along c": 1.74}, "birefringence_at_long_wavelengths": 0.04, "birefringence_at_589_nm": 0.054, "abbe_number": 33, "onset_of_direct_absorption_at_1_per_μm_eV": 4.9, "onset_above_band_gap_eV": 0.01, "onset_of_direct_absorption_at_10_per_μm_eV": 5.01, "direct_absorption_at_589_nm_per_μm": 0, "efficiency_of_an_ideal_solar_cell_0.5_μm_thick_by_direct_absorption_percent": 0.0}, "ground_state": {"method": "r²SCAN", "program": "dft", "energy_above_hull_meV_per_atom": 12, "magnetic_order": "none"}, "notes_on_the_results": {"notes": ["Every transition is moved up by 0.72 eV, which makes the least direct gap 4.90 eV, as in HSE06. That is also its band gap, to within 0.02 eV.", "The transition across r²SCAN's least direct gap, at the zone-boundary point k = (0, 0, 0.5), is allowed: its Kane energy 2|p|²/m is 3.78 eV, as a mean over polarisations (0.00 along a, 0.00 along b and 11 along c).", "Some polarisation reaches 1 per μm at 4.90 eV, and at 5.97 eV all of them do, a spread of 1.07 eV. By axis, it is first reached at 5.97 eV along a, 5.87 eV along b and 4.90 eV along c.", "Up to 12 eV, the mean ε₂, smoothed by 0.1 eV, has peaks of 1.1 at 5.2 eV, 2.5 at 6.9 eV and 3.3 at 8.8 eV.", "Spin–orbit coupling, which is left out, narrows the least direct gap by 0.97 eV, and may move the onsets by as much.", "The remaining notes are on the crystal's structure and ground state.", "The crystal lies 12 meV per atom above another structure of this formula, one built by analogy with a form of CsSb₂F₇, in space group C2/c."]}, "run_times": {"this_property": ["HSE06 single point with band energies (10 atoms, 36 k-points, bands at 7 k-points): 24 s on 16 vCPUs (Intel Xeon).", "r²SCAN single point with independent-particle optics, 2 runs (10 atoms, 80 k-points): 11 s (1 k-point for the optics, 21 empty bands) and 6.0 min (39 empty bands, k·p interpolation between the k-points) on 4 vCPUs (Intel Xeon).", "Together these used 31 vCPU-minutes."]}}